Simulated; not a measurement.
{"formula": "Sc3Pd2Zn4", "space_group": "C2/m", "property": "relaxed structure and formation energy", "method": {"name": "r²SCAN", "program": "dft", "known_error": "On alloys and other crystals with few anions or none in our tests, it missed measured formation enthalpies by 0.05 eV per atom and volumes by 1.5% on average. Its competing phases and elements may have used any of our builds. Put on one zero, their energies agreed within 0.13 meV per atom in nine of ten, but about one magnetic run in fifty ended in another state."}, "notes": ["A learned potential took the relaxation's first steps, and DFT finished it. No distortion of lower symmetry was looked for, except any that an order of spins or orbitals brings, so the crystal may be unstable against one.", "The hull is built from a list of measured and predicted phases of these elements, in the same method. Most of those were relaxed by a learned potential and then loosely by DFT, which in a few left the potential's cell as it was.", "In our tests the cohesive energies of 22 transition metals missed by 0.4 eV per atom on average, and a compound carries its elements' errors in proportion.", "The states at the Fermi level are averaged over about 0.1 eV.", "A label such as Sc1 counts that element's sites, in the structure's order.", "The formation energy is relative to hcp Sc (ferromagnetic in r²SCAN, unlike the real metal; the moments lower that metal by about 40 meV per Sc atom), fcc Pd (ferromagnetic in r²SCAN, unlike the real metal; the moments lower that metal by about 10 meV per Pd atom) and hcp Zn.", "Our list of phases has no other structure of this formula, so none was compared."], "values": {"formation_energy_eV_per_atom": -0.544, "energy_above_hull_meV_per_atom": 85, "cohesive_energy_eV_per_atom": 3.45, "band_gap_eV": 0.0, "states_at_fermi_level_per_eV_per_atom": 0.62, "unenhanced_sommerfeld_coefficient_mJ_per_K2_per_mol_of_atoms": 1.45, "density_g_per_cm3": 6.6, "volume_Å3_per_atom": 17.04, "magnetic_order": "none", "dimensions_of_bonding": 3, "is_polar": false, "nearest_neighbours_Å": {"Pd–Zn": 2.53, "Zn–Zn": 2.53, "Sc–Zn": 2.77}, "neighbours": {"Sc1": "8 Zn (6 at 2.77 and 2 at 2.92 Å) and 6 Sc (4 at 3.51 and 2 at 3.56 Å)", "Sc2": "7 Zn at 2.78 to 3.23 Å, 4 Pd (2 at 2.84, 1 at 2.85 and 1 at 2.90 Å) and 3 Sc (2 at 3.51 and 1 at 3.56 Å)", "Pd": "5 Zn at 2.53 to 2.81 Å, 4 Sc (2 at 2.84, 1 at 2.85 and 1 at 2.90 Å) and 2 Pd at 2.96 Å", "Zn1": "1 Zn at 2.53 Å, 4 Pd (1 at 2.56, 2 at 2.67 and 1 at 2.81 Å) and 4 Sc (1 at 2.78, 2 at 2.79 and 1 at 2.92 Å)", "Zn2": "1 Pd at 2.53 Å, 7 Sc at 2.77 to 3.23 Å and 3 Zn (2 at 2.90 and 1 at 3.04 Å)"}, "lowest_mixture_of_other_formulas": [{"formula": "ScPdZn", "space_group": "Cmcm", "share_of_atoms": 0.667, "formation_energy_eV_per_atom": -0.739, "structure_is_from": "the Materials Project"}, {"formula": "ScZn2", "space_group": "P6/mmm", "share_of_atoms": 0.333, "formation_energy_eV_per_atom": -0.407, "structure_is_by_analogy": true}], "energy_above_that_mixture_meV_per_atom": 85}, "structure": {"cell": {"a": 8.227, "b": 4.634, "c": 8.124, "beta": 97.99}, "sites": [["Sc", "2a", 0, 0, 0], ["Sc", "4i", 0.3736, 0, 0.2809], ["Pd", "4i", 0.282, 0, 0.6129], ["Zn", "4i", 0.0557, 0, 0.3623], ["Zn", "4i", 0.3193, 0, 0.9279]], "relaxed_in": "r²SCAN", "before_relaxation": {"source": "a calculated one from the Alexandria database", "space_group": "C2/m", "cell": {"a": 8.27, "b": 4.675, "c": 8.173, "beta": 96.8}, "sites": [["Sc", "2a", 0, 0, 0], ["Sc", "4i", 0.3731, 0, 0.2784], ["Pd", "4i", 0.2808, 0, 0.611], ["Zn", "4i", 0.0543, 0, 0.359], ["Zn", "4i", 0.3214, 0, 0.9269]]}}, "notes_on_the_results": {"notes": ["No lower state came from starting with parallel or opposed spins."]}, "run_times": {"relaxation_and_ground_state": ["The learned potential PET-MAD, first guess at the structure, which DFT may not use (9 atoms): 10 s on 4 vCPUs (Intel Xeon).", "r²SCAN single point, 3 runs (9 atoms): from 10 s (240 k-points, light settings) to 18 s (256 k-points, light settings) on 4 vCPUs (AMD EPYC), summing to 43 s.", "r²SCAN single point, 10 runs: from 7 s (9 atoms, 240 k-points, spin-polarised, light settings) to 17 s (18 atoms, 120 k-points, spin-polarised, light settings) on 16 vCPUs (AMD EPYC), summing to 2.0 min.", "r²SCAN relaxation (9 atoms, 256 k-points, 5 steps): 12 s on 16 vCPUs (AMD EPYC).", "r²SCAN single point with band energies (9 atoms, 300 k-points, bands at 368 k-points): 14 s on 16 vCPUs (AMD EPYC).", "Together these used 42 vCPU-minutes."]}}